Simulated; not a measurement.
{"formula": "Na2Zn(SO4)2·4H2O", "space_group": "P2_1/c", "property": "spin–orbit splittings at the band edges", "method": {"name": "r²SCAN with spin–orbit coupling", "program": "dft", "known_error": "In our tests on 11 semiconductors with no atom heavier than tellurium, r²SCAN's split-off energies were typically 5% under the measured ones (in Carrier and Wei, arXiv:cond-mat/0403409), while its gaps are usually too narrow, and its spin splittings have had only one test against measurement (Sakano et al., arXiv:1205.3005)."}, "notes": ["The bands, and so the gap, were made self-consistent with spin–orbit coupling, with no atom moved.", "The crystal has an inversion, which with time reversal keeps every level twofold, so no band's spins are split.", "Coordinates of k are in the reciprocal axes of the conventional cell.", "The remaining notes are on the crystal's structure and ground state.", "The gap in r²SCAN is typically 20 to 30% too narrow, by our tests."], "structure": {"cell": {"a": 5.468, "b": 8.221, "c": 11.028, "beta": 99.56}, "sites": [["Na", "4e", 0.1214, 0.0728, 0.3639], ["Zn", "2a", 0, 0, 0], ["H", "4e", 0.2205, 0.6375, 0.3421], ["H", "4e", 0.2372, 0.7231, 0.0125], ["H", "4e", 0.233, 0.0531, 0.8189], ["H", "4e", 0.3253, 0.6969, 0.6378], ["S", "4e", 0.3791, 0.213, 0.6369], ["O", "4e", 0.1226, 0.5364, 0.3349], ["O", "4e", 0.1755, 0.7155, 0.5773], ["O", "4e", 0.2145, 0.0839, 0.5795], ["O", "4e", 0.3224, 0.1297, 0.0729], ["O", "4e", 0.3569, 0.2291, 0.7695], ["O", "4e", 0.3563, 0.673, 0.8692]], "relaxed_in": "r²SCAN", "starting_structure": "a measured one from the Crystallography Open Database"}, "values": {"r²SCAN_gap_without_the_coupling_eV": 5.63, "r²SCAN_gap_with_the_coupling_eV": 5.63, "valence_top_at": "zone-boundary point k = (0.5, 0.5, −0.5)", "conduction_bottom_at": "Γ", "valence_spin_splitting_meV": 0, "valence_spin_splitting_coefficient_α_eV_Å": 0, "conduction_spin_splitting_meV": 0, "conduction_spin_splitting_coefficient_α_eV_Å": 0}, "ground_state": {"method": "r²SCAN", "program": "dft", "energy_above_hull_meV_per_atom": 0, "magnetic_order": "none"}, "notes_on_the_results": {"notes": ["Without the coupling, neither edge is a threefold level that lies clear of the other bands, so no split-off energy is given."]}, "run_times": {"this_property": ["r²SCAN+SOC single point with band energies (50 atoms, 24 k-points, with a search for the band edges over many further k-points): 30 s on 16 vCPUs (AMD EPYC)."]}}